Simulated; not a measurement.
{"formula": "YWGe3", "space_group": "P6_3/mmc", "property": "optical response and colour of a metal", "method": {"name": "r²SCAN", "program": "dft", "known_error": "In our tests on 21 metals, its reflectance near 633 nm missed the measured one by 4 percentage points in the median, but by 19 to 28 in copper, TiN and AuAl₂, and in an earlier test by 38 in VN."}, "notes": ["The spectrum is that of independent particles, without local fields or spin–orbit coupling. The free electrons' damping isn't calculated, but taken as 0.1 eV. The transitions between bands are smeared by 0.1 eV, and their lifetimes, which would smooth peaks and dips, are left out.", "A reflectance is a flat surface's at normal incidence, and the colour is that of its mirror reflection in daylight. They and ε are means over polarisations. The film is free-standing and has that mean ε, and the sunlight is AM1.5G. The sphere is far smaller than the wavelength, and a value for a range is a mean over photon energy. The dip is the lowest clear local minimum from 390 to 750 nm, and its place is only rough.", "The lowest plasmon is taken as the first energy at which ε₁ rises through zero with an ε₂ under 2, or under 5 if that zero is sharp. The strongest peak of energy loss can lie far higher. Over 8 eV ε₁ often grazes zero, so the plasmon can be many eV wide, and another zero could have counted. Its energy hasn't been tested against measurement."], "values": {"unscreened_plasma_energy_of_free_electrons_eV": 3.17, "least_unscreened_plasma_energy_over_polarisations_eV": 2.45, "polarisation_of_plasmon_and_onset": "along c", "lowest_plasmon_eV": 17.99, "interband_onset_eV": null, "reflectance_percent": {"450 nm": 54, "550 nm": 50, "633 nm": 46, "650 nm": 46}, "permittivity_at_633_nm": {"ε1": 13, "ε2": 17}, "dip_in_reflectance": {"wavelength_nm": 660, "reflectance_percent": 46}, "interband_ε2": {"0.5 eV": 30, "0.75 eV": 43, "1 eV": 31, "1.25 eV": 30, "1.5 eV": 22, "2 eV": 17, "3 eV": 26, "5 eV": 10}, "colour_CIELAB": {"L*": 76, "a*": -1, "b*": -4, "C*": 4}, "sunlight_absorbed_by_an_opaque_piece_percent": 47, "daylight_through_a_10_nm_film_percent": 20, "width_of_hyperbolic_range_eV": 0.0, "absorption_of_a_small_sphere_in_water_um2_per_um3": {"400 to 700 nm": 8.2, "700 to 1350 nm": 5.0}, "mean_interband_ε2_from_800_to_2500_nm": 32}, "structure": {"cell": {"a": 6.229, "c": 5.626}, "sites": [["Y", "2c", "1/3", "2/3", 0.25], ["W", "2a", 0, 0, 0], ["Ge", "6h", 0.7997, 0.5994, 0.25]], "relaxed_in": "r²SCAN", "starting_structure": "a guess, made by putting other elements into a known structure and scaling its cell"}, "ground_state": {"method": "r²SCAN", "program": "dft", "energy_above_hull_meV_per_atom": 181, "magnetic_order": "none"}, "notes_on_the_results": {"notes": ["The free electrons' plasma energy is 3.17 eV (2.4 across c and 4.3 along c). The plasmon is given for light polarised along c, where the crystal conducts best. That polarisation's ε₁ first rises through zero at 1.05 eV, but with an ε₂ of 14 that is too damped to count as a plasmon. The lowest zero that is sharp, or has little loss, is the plasmon at 17.99 eV.", "Up to 8 eV, the mean ε₂ of the transitions between bands has local peaks of 43 at 0.8 eV and 26 at 2.9 eV. For light polarised along c, the ε₂ of the transitions between bands is already over 1 at 0.3 eV, the lowest energy that is looked at, so no onset is given. A clear window, in which it stays under 1 just above the plasmon, is looked for only where the plasmon lies under 5 eV.", "The absorption of a small sphere of it in water has no strong, clear peak between 0.5 and 5 eV, but rises to 53 μm² per μm³ by 5 eV. The sphere's plasmon needs ε₁ near −3.5 and a small ε₂.", "From 0.33 eV to 1.04 eV, ε₁ is negative for one polarisation and positive for another, and that is the widest of several such stretches. But to count as hyperbolic it has to be larger in size than ε₂ in both, and no such range is 0.05 eV wide. Within that stretch it comes nearest at 0.49 eV, where ε is 27 + 35i across c and −36 + 45i along c."]}, "run_times": {"this_property": ["r²SCAN single point with independent-particle optics (10 atoms, 392 k-points, 144 bands, k·p interpolation between the k-points): 88 s on 4 vCPUs (AMD EPYC)."]}}